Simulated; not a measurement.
{"property": "adsorption energy", "adsorbate": "SiMe3(OEt)", "adsorbate_name": "ethoxytrimethylsilane", "adsorbate_formula": "C5H14OSi", "surface": "dried amorphous SiO₂, with strained, exposed Si and 1.4 free OH per nm²", "series": ["Adsorption of trimethylsilyl compounds, Me3SiX, on dried amorphous SiO₂, with strained, exposed Si and 1.4 free OH per nm², changing the group X", "Adsorption of SiMe3(OEt) on amorphous SiO₂, changing how the surface is ended"], "definition": "The energy of the slab with one adsorbate, less those of the relaxed clean slab and the free adsorbate, so that a negative one means binding. It has no zero-point, thermal or spin–orbit term.", "method": "Plane-wave PAW DFT, with a dipole correction and Gaussian smearing of 0.01 eV, extrapolated to none. r²SCAN+rVV10 relaxed the slabs at a cutoff of 570 eV with the Γ point. rev-vdW-DF2, RPBE-D3, HSE06-D3 and ωB97M-V are self-consistent single points on those structures, at 510 eV (570 for ωB97M-V). D3 is the dftd3 library's, with zero damping for RPBE and Becke–Johnson damping for HSE06. The free adsorbate is in a box, at Γ, relaxed from a conformer that the learned potential OrbMol chose. The DFT code's cutoffs are the middle of a smooth edge, and its single points have its search for lower electronic states. The slab's runs have no spin, and that with the adsorbate was tested for a magnetic state.", "slab": "The slab was cut from a glass that the learned potential PET-MAD-S 1.6 quenched from the melt, and that r²SCAN+rVV10 relaxed to zero stress. Its lower part is held, and the cut bonds there are capped with H or OH. That potential chose which silanols to condense, and annealed the top, and r²SCAN+rVV10 then chose among several forms. Its cell has 58 O, 29 Si and 8 H, and one adsorbate on one side, which is 0.69 per nm².", "search": "The learned potential PET-MAD with D3 and another learned potential proposed poses from 240 starts and 48 further moves. DFT took a few steps in 10 trials, and went on to relax 5. The search was for the whole molecule, and didn't look for its reactions, whose products may lie much lower. Starts were put in contact, so a barrier may lie between the gas and a structure here.", "known_errors": "Against 14 measured energies of small molecules on hydroxylated silica, r²SCAN+rVV10 failed our check. It missed them by 0.51 eV on average (95% of their mean), mostly binding too strongly, and changes between like cases by 0.30 eV (326%). The other methods' errors in the energies were 83% in rev-vdW-DF2, 78% in RPBE-D3, 101% in HSE06-D3 and 93% in ωB97M-V. All but one of those cases set a powder against the best site of a small patch of glass, which has deep hollows and strained Si. They leave out additions across a Si–O bond, by a rule made after the first results. On quartz, the one crystal, r²SCAN+rVV10's error was 5%. None of those adsorbates had Si. In 76 adsorptions of molecules on silicon and, less often, its oxide and nitride, mostly weak ones, the mean differences from our values corrected to CCSD(T) were 8% (0.05 eV) for r²SCAN+rVV10, 10% for rev-vdW-DF2, 12% for ωB97M-V, 15% for RPBE-D3 and 17% for HSE06-D3. In 70 random cases, two searches that were at least as thorough as this one differed by over 0.05 eV in five (by up to 1.2 eV, or about 50%), and in a sixth only one of them found a minimum with the molecule whole. So a lower structure is missed in a few per cent or more. In 25 cases, 1.3 to 2 times the area moved the energy by 0.02 eV on average (1%), and 0.19 at most. In 27 cases on nine crystalline faces, a slab half as thick again moved it by 0.01 eV on average (1%) and 0.08 at most, but on rutile TiO₂(110) the thickness moved it by up to 0.3 eV (12%). ", "notes": ["This is one patch of 1.5 nm² of one glass, whose sites differ from each other and from other patches'. It has strained small rings, and hollows about 5 Å deep. Its two silanols are a vicinal pair, with no hydrogen bond. One top Si is strongly flattened, and may be unusually reactive.", "The energies here count from a higher, metastable form."], "in_r²SCAN+rVV10": {"geometry": {"about": "A bond here is a distance within 0.4 Å of the sum of two covalent radii, or 0.3 Å with H.", "binding": "Its O is bonded to 1 Si of the surface.", "bonds_to_the_surface": {"adsorbate O (which had bonds to 1 C and 1 Si) to surface Si (which had bonds to 4 O)": {"ang": [1.81], "bond_index_ICOBI": [0.48]}}, "height_of_its_lowest_C_over_the_outermost_O_ang": 0.25, "its_most_changed_bonds_free_and_adsorbed_ang": {"Si–O": [[1.654, 1.75]], "C–O": [[1.419, 1.489]], "Si–C": [[1.858, 1.84], [1.868, 1.855], [1.868, 1.86]]}, "angles_free_and_adsorbed_deg": {"at its bonded O": [[123.1], [118.9]]}, "largest_move_in_the_slab_but_for_H_ang": {"O": 0.46}, "shortest_distance_to_its_periodic_images_ang": 6.71}, "parts_of_the_energy_eV": {"straining_the_slab": 1.14, "straining_the_adsorbate": 0.29, "joining_the_two_in_those_shapes": -3.01}, "rVV10's_term_within_the_whole_eV": -0.48, "bader_charges_e": {"net_on_the_adsorbate's_atoms": 0.05, "at_its_closest_bonds_before_and_after": {"adsorbate O (which had bonds to 1 C and 1 Si)": [-1.42, -1.47], "surface Si (which had bonds to 4 O)": [3.31, 3.34]}}, "dipole_of_the_free_adsorbate_debye": 0.93, "shift_of_the_vacuum_level_on_adsorption_eV": -1.16, "other_relaxed_structures": [{"binding": "Its O is bonded to 1 Si of the surface.", "closest_bonds": ["adsorbate O (which had bonds to 1 C and 1 Si) to surface Si (which had bonds to 4 O), 1.82 Å"], "energy_from_the_same_zero_eV": -1.54}, {"binding": "No atom of it is within bonding distance of the surface. It accepts 1 hydrogen bond.", "energy_from_the_same_zero_eV": -1.01}], "structure": {"about": "In Å, from the slab's nearest atom, with z along the outward normal.", "cell_ang": [[12.048, 0.0, 0.0], [-0.184, 12.041, 0.0], [0.0, 0.0, 34.0]], "adsorbate": ["Si 0.36 -1.31 2.84", "C -1.08 -0.56 3.74", "H -1.41 -1.21 4.55", "H -0.83 0.41 4.17", "H -1.92 -0.42 3.06", "C 1.85 -1.49 3.94", "H 2.17 -0.58 4.45", "H 2.70 -1.90 3.40", "H 1.59 -2.22 4.72", "C 0.00 -2.92 2.02", "H -0.78 -2.85 1.27", "H 0.90 -3.32 1.55", "H -0.32 -3.63 2.78", "C 3.05 0.83 1.59", "C 1.63 1.05 2.02", "O 0.78 -0.12 1.63", "H 3.50 -0.04 2.07", "H 3.10 0.71 0.51", "H 3.63 1.71 1.86", "H 1.52 1.14 3.10", "H 1.17 1.91 1.55"], "nearest_atoms_of_the_slab": ["Si 0.00 0.00 0.00", "O -0.75 1.47 0.49", "O -1.53 -0.84 0.16", "O 0.90 -1.39 -0.50", "O 2.88 -4.78 0.99", "O 1.03 0.98 -0.93", "O 3.14 -0.69 -1.90", "O -1.84 -5.66 1.17", "O 2.63 4.67 1.50", "H 3.52 4.85 1.80", "O 4.72 1.41 -2.10", "O 3.05 -3.05 -0.88", "Si 4.66 -0.23 -2.20", "O -3.28 1.10 0.50", "O 0.54 -6.47 0.74", "Si 2.14 -6.22 0.56", "Si -3.13 -0.46 -0.06", "H -2.77 -5.58 0.98", "Si 2.10 -1.86 -1.48", "O 5.64 -0.91 -1.10", "Si 4.00 -3.99 0.02", "Si -2.10 2.26 0.20", "O -1.83 3.77 0.83", "O 2.40 2.61 -2.52", "O -1.17 -2.17 -2.29", "Si 1.06 1.72 -2.35", "O -4.38 -1.40 0.53", "O 5.26 -3.00 0.51"]}}, "orbital_levels_from_the_vacuum_eV": {"about": "A thin slab's edges differ from a thick crystal's, and may be those of either face. An empty level within 1.2 eV of the vacuum is left out.", "r²SCAN+rVV10": {"clean_slab_over_the_whole_zone": {"highest_filled": -8.0, "lowest_empty": -2.19}, "free_adsorbate": {"highest_filled": -6.39}, "with_the_adsorbate_on_the_mesh": {"highest_filled": -6.4, "shares_of_those_on_the_adsorbate": [0.01]}}, "HSE06": {"clean_slab_over_the_whole_zone": {"highest_filled": -8.93, "lowest_empty": -2.01}, "free_adsorbate": {"highest_filled": -7.18}, "with_the_adsorbate_on_the_mesh": {"highest_filled": -7.29, "shares_of_those_on_the_adsorbate": [0.02]}}}, "runs_below": "They are those on the slab with its adsorbate, and any that ran out of memory. The references' had like inputs, and are left out with their warnings. The first steps were stopped after six on purpose, which the DFT code can call a failure.", "run_times": ["run in the DFT code that needed more memory, 2 runs: 29 to 964 s each on 8 vCPUs (AMD EPYC, Intel Xeon).", "relaxations with a learned potential, and not DFT (116 atoms): 44 s on one shared H100.", "search for poses with the learned potential PET-MAD-S 1.6.0 and D3 (116 atoms): 1,126 s on 16 vCPUs (Intel Xeon).", "r²SCAN+rVV10 first steps from several poses in the DFT code, 3 runs (116 atoms): 180 to 396 s each on 8 vCPUs (AMD EPYC).", "r²SCAN+rVV10 relaxation, 5 runs (116 atoms): 137 to 351 s each on 8 vCPUs (Intel Xeon).", "r²SCAN+rVV10 single point, 3 runs (116 atoms): 106 to 466 s each on 8 vCPUs (AMD EPYC, Intel Xeon).", "rev-vdW-DF2 and RPBE single points (116 atoms): 84 s on 8 vCPUs (Intel Xeon).", "HSE06 single point (116 atoms): 230 s on 8 vCPUs (AMD EPYC).", "ωB97M-V single point (116 atoms): 407 s on 16 vCPUs (AMD EPYC)."]}